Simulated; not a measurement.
{"material": "amorphous Si₁O₁.₇₁N₀.₁₉ on 4H-SiC", "family": "amorphous insulators on GaN and silicon carbide", "design": {"channel": "4H-SiC", "host": "Si", "guest": "Si", "share": 0.5, "nitrogen": 0.1}, "what": "one periodic stack of amorphous Si₁O₁.₇₁N₀.₁₉ and 4H-SiC(0001), with two interfaces", "formula": "C120H24N8O76Si158", "method": "Quenched from the melt with the learned potential PET-MAD, and partly relaxed in r²SCAN with the channel's inner planes held. The barriers use this stack's line-up, HSE06 edges for the channel, and dielectric-dependent PBE0 edges for the vibrating glass. The channel is two mirrored halves, whose backs are capped with hydrogen and face each other across a gap.", "check_against_measurements": {"summary": "Barriers for holes were compared with 18 photoemission values from three groups, mostly of simple oxides on GaN. A change of insulator within one group's values was 0.63 eV off, against 1.03 eV for predicting no change, but among the metal oxides alone it was hardly better than predicting no change. Barriers for electrons failed the same check (1.6 eV off, no better than no change), and oxynitrides, the interface's own dipole and the other properties are unchecked.", "properties": {"barrier for holes": {"bar": "missed, with an error in a change of 0.63 eV, where 0.5 was allowed and predicting no change gives 1.03", "least_change_taken_as_resolved": "0.65 eV"}}, "failed": {"barrier for electrons": "an error in a change of 1.63 eV, against a bar of 0.50 and 1.60 for predicting no change"}}, "known_limit": "Against 12 measured cases on GaN and SiC, ten of this method's conduction edges were within about 0.8 eV, as often high as low. MgO's was about 3 eV too low, and that of an oxide of Al and Ti 1.5 eV too high. So a change in the barrier for electrons between insulators was no better than predicting none.", "caveats": ["By our own rule, a cell is partly crystallised if its cations' strongest Bragg peak is over half a perfect crystal's. Glassy ones have 0.15 to 0.4 of it, and some lie between.", "The hybrid's gaps of these glasses can miss those of real films by about 2 eV either way. Silica's is 9.9 eV against a measured 8.9 (Afanas'ev and Stesmans, 2000), and MgO's barriers on GaN are 2.3 eV for holes and 0.1 for electrons, against a measured 1.2 and 2.8 (Supardan and colleagues, 2019)."], "against_photoemission": "This very pair wasn't compared. In the check's SiO₂ on 4H-SiC, the insulator's conduction edge over the channel's valence edge is 0.13 eV above one group's measured value, and the barrier for holes is 0.88 eV above one group's measured value. Nitrogen moves the valence edge, and this design may miss by another amount.", "quench_ps": 13.8, "partly_crystallised": false, "strongest_bragg_peak_of_the_cations": 0.277, "barriers_ev": {"electrons": 3.105, "holes": 2.304}, "r2scan_gap_at_one_k_point_ev": 1.917, "largest_force_left_ev_angstrom": 0.103, "structure_from_learned_potential": {"lattice_angstrom": [[9.228, 5.328, 0.0], [-9.228, 5.328, 0.0], [0.0, 0.0, 45.652]], "sites_fractional": [["Si", 0.9949, 0.4971, 0.5989], ["Si", 0.1723, 0.8485, 0.6018], ["Si", 0.0034, 0.0055, 0.5994], ["Si", 0.1692, 0.3362, 0.5919], ["Si", 0.3312, 0.6745, 0.5995], ["Si", 0.3415, 0.172, 0.5976], ["Si", 0.4984, 0.5008, 0.6009], ["Si", 0.6683, 0.8265, 0.6057], ["Si", 0.5141, 0.0052, 0.6023], ["Si", 0.6695, 0.3392, 0.5996], ["Si", 0.8472, 0.6676, 0.6017], ["Si", 0.8302, 0.1662, 0.6013], ["C", 0.163, 0.6724, 0.588], ["C", 0.343, 0.0037, 0.5869], ["C", 0.1707, 0.17, 0.5847], ["C", 0.3344, 0.5055, 0.5857], ["C", 0.5068, 0.8345, 0.5877], ["C", 0.5029, 0.3393, 0.586], ["C", 0.6727, 0.6656, 0.5894], ["C", 0.8312, 0.9973, 0.5889], ["C", 0.6701, 0.1725, 0.586], ["C", 0.8344, 0.5016, 0.5848], ["C", 0.004, 0.8392, 0.5865], ["C", 0.0001, 0.332, 0.5864], ["Si", 0.166, 0.669, 0.5456], ["Si", 0.3356, 0.9999, 0.5454], ["Si", 0.167, 0.1665, 0.5436], ["Si", 0.3343, 0.5016, 0.5441], ["Si", 0.5024, 0.8342, 0.546], ["Si", 0.5011, 0.3348, 0.5448], ["Si", 0.6684, 0.667, 0.5465], ["Si", 0.8309, 0.9977, 0.5462], ["Si", 0.6666, 0.1672, 0.5453], ["Si", 0.8331, 0.5006, 0.5445], ["Si", 0.0003, 0.8337, 0.5453], ["Si", 0.9989, 0.3327, 0.5442], ["C", 0.1667, 0.5, 0.5315], ["C", 0.3333, 0.8333, 0.5315], ["C", 0.1667, 1.0, 0.5315], ["C", 0.3333, 0.3333, 0.5315], ["C", 0.5, 0.6667, 0.5315], ["C", 0.5, 0.1667, 0.5315], ["C", 0.6667, 0.5, 0.5315], ["C", 0.8333, 0.8333, 0.5315], ["C", 0.6667, 1.0, 0.5315], ["C", 0.8333, 0.3333, 0.5315], ["C", 0.0, 0.6667, 0.5315], ["C", 0.0, 0.1667, 0.5315], ["Si", 0.1667, 0.5, 0.49], ["Si", 0.3333, 0.8333, 0.49], ["Si", 0.1667, 1.0, 0.49], ["Si", 0.3333, 0.3333, 0.49], ["Si", 0.5, 0.6667, 0.49], ["Si", 0.5, 0.1667, 0.49], ["Si", 0.6667, 0.5, 0.49], ["Si", 0.8333, 0.8333, 0.49], ["Si", 0.6667, 1.0, 0.49], ["Si", 0.8333, 0.3333, 0.49], ["Si", 0.0, 0.6667, 0.49], ["Si", 0.0, 0.1667, 0.49], ["C", 0.1667, 0.6667, 0.4762], ["C", 0.3333, 0.0, 0.4762], ["C", 0.1667, 0.1667, 0.4762], ["C", 0.3333, 0.5, 0.4762], ["C", 0.5, 0.8333, 0.4762], ["C", 0.5, 0.3333, 0.4762], ["C", 0.6667, 0.6667, 0.4762], ["C", 0.8333, 0.0, 0.4762], ["C", 0.6667, 0.1667, 0.4762], ["C", 0.8333, 0.5, 0.4762], ["C", 0.0, 0.8333, 0.4762], ["C", 0.0, 0.3333, 0.4762], ["Si", 0.1667, 0.6667, 0.4348], ["Si", 0.3333, 0.0, 0.4348], ["Si", 0.1667, 0.1667, 0.4348], ["Si", 0.3333, 0.5, 0.4348], ["Si", 0.5, 0.8333, 0.4348], ["Si", 0.5, 0.3333, 0.4348], ["Si", 0.6667, 0.6667, 0.4348], ["Si", 0.8333, 0.0, 0.4348], ["Si", 0.6667, 0.1667, 0.4348], ["Si", 0.8333, 0.5, 0.4348], ["Si", 0.0, 0.8333, 0.4348], ["Si", 0.0, 0.3333, 0.4348], ["C", 1.0, 0.5, 0.4212], ["C", 0.1667, 0.8333, 0.4212], ["C", 0.0, 0.0, 0.4212], ["C", 0.1667, 0.3333, 0.4212], ["C", 0.3333, 0.6667, 0.4212], ["C", 0.3333, 0.1667, 0.4212], ["C", 0.5, 0.5, 0.4212], ["C", 0.6667, 0.8333, 0.4212], ["C", 0.5, 1.0, 0.4212], ["C", 0.6667, 0.3333, 0.4212], ["C", 0.8333, 0.6667, 0.4212], ["C", 0.8333, 0.1667, 0.4212], ["Si", 1.0, 0.5, 0.3797], ["Si", 0.1667, 0.8333, 0.3797], ["Si", 0.0, 0.0, 0.3797], ["Si", 0.1667, 0.3333, 0.3797], ["Si", 0.3333, 0.6667, 0.3797], ["Si", 0.3333, 0.1667, 0.3797], ["Si", 0.5, 0.5, 0.3797], ["Si", 0.6667, 0.8333, 0.3797], ["Si", 0.5, 1.0, 0.3797], ["Si", 0.6667, 0.3333, 0.3797], ["Si", 0.8333, 0.6667, 0.3797], ["Si", 0.8333, 0.1667, 0.3797], ["C", 0.1667, 0.6667, 0.3659], ["C", 0.3333, 0.0, 0.3659], ["C", 0.1667, 0.1667, 0.3659], ["C", 0.3333, 0.5, 0.3659], ["C", 0.5, 0.8333, 0.3659], ["C", 0.5, 0.3333, 0.3659], ["C", 0.6667, 0.6667, 0.3659], ["C", 0.8333, 0.0, 0.3659], ["C", 0.6667, 0.1667, 0.3659], ["C", 0.8333, 0.5, 0.3659], ["C", 0.0, 0.8333, 0.3659], ["C", 0.0, 0.3333, 0.3659], ["H", 0.1667, 0.6667, 0.3424], ["H", 0.3333, 0.0, 0.3424], ["H", 0.1667, 0.1667, 0.3424], ["H", 0.3333, 0.5, 0.3424], ["H", 0.5, 0.8333, 0.3424], ["H", 0.5, 0.3333, 0.3424], ["H", 0.6667, 0.6667, 0.3424], ["H", 0.8333, 0.0, 0.3424], ["H", 0.6667, 0.1667, 0.3424], ["H", 0.8333, 0.5, 0.3424], ["H", 0.0, 0.8333, 0.3424], ["H", 0.0, 0.3333, 0.3424], ["Si", 0.998, 0.5007, 0.9997], ["Si", 0.166, 0.8348, 0.0006], ["Si", 0.0047, 0.0063, 0.0005], ["Si", 0.1665, 0.3343, 0.0014], ["Si", 0.3338, 0.6714, 0.999], ["Si", 0.3327, 0.1696, 0.001], ["Si", 0.5021, 0.5026, 0.0007], ["Si", 0.6741, 0.8426, 0.9973], ["Si", 0.4961, 0.9999, 0.9991], ["Si", 0.6666, 0.3355, 0.0004], ["Si", 0.8314, 0.6664, 0.0002], ["Si", 0.8332, 0.1735, 0.9995], ["C", 0.1658, 0.667, 0.0135], ["C", 0.3326, 0.002, 0.014], ["C", 0.1682, 0.1695, 0.0157], ["C", 0.3346, 0.5043, 0.0125], ["C", 0.5034, 0.8364, 0.0123], ["C", 0.5005, 0.335, 0.0141], ["C", 0.6677, 0.673, 0.0133], ["C", 0.8365, 0.0066, 0.0125], ["C", 0.6635, 0.1665, 0.0131], ["C", 0.8336, 0.5017, 0.0146], ["C", 0.9987, 0.8348, 0.0128], ["C", 0.0003, 0.3362, 0.014], ["Si", 0.1663, 0.6663, 0.055], ["Si", 0.3335, 0.0005, 0.0553], ["Si", 0.1668, 0.1669, 0.056], ["Si", 0.3337, 0.5012, 0.0548], ["Si", 0.5011, 0.8338, 0.0544], ["Si", 0.5003, 0.3335, 0.0554], ["Si", 0.6668, 0.6683, 0.0549], ["Si", 0.8336, 0.0012, 0.0547], ["Si", 0.6657, 0.1664, 0.0549], ["Si", 0.8335, 0.5003, 0.0554], ["Si", 0.9997, 0.8334, 0.0549], ["Si", 0.9997, 0.3336, 0.0552], ["C", 0.1667, 0.5, 0.0688], ["C", 0.3333, 0.8333, 0.0688], ["C", 0.1667, 1.0, 0.0688], ["C", 0.3333, 0.3333, 0.0688], ["C", 0.5, 0.6667, 0.0688], ["C", 0.5, 0.1667, 0.0688], ["C", 0.6667, 0.5, 0.0688], ["C", 0.8333, 0.8333, 0.0688], ["C", 0.6667, 1.0, 0.0688], ["C", 0.8333, 0.3333, 0.0688], ["C", 0.0, 0.6667, 0.0688], ["C", 0.0, 0.1667, 0.0688], ["Si", 0.1667, 0.5, 0.1103], ["Si", 0.3333, 0.8333, 0.1103], ["Si", 0.1667, 1.0, 0.1103], ["Si", 0.3333, 0.3333, 0.1103], ["Si", 0.5, 0.6667, 0.1103], ["Si", 0.5, 0.1667, 0.1103], ["Si", 0.6667, 0.5, 0.1103], ["Si", 0.8333, 0.8333, 0.1103], ["Si", 0.6667, 1.0, 0.1103], ["Si", 0.8333, 0.3333, 0.1103], ["Si", 0.0, 0.6667, 0.1103], ["Si", 0.0, 0.1667, 0.1103], ["C", 0.1667, 0.6667, 0.1241], ["C", 0.3333, 0.0, 0.1241], ["C", 0.1667, 0.1667, 0.1241], ["C", 0.3333, 0.5, 0.1241], ["C", 0.5, 0.8333, 0.1241], ["C", 0.5, 0.3333, 0.1241], ["C", 0.6667, 0.6667, 0.1241], ["C", 0.8333, 0.0, 0.1241], ["C", 0.6667, 0.1667, 0.1241], ["C", 0.8333, 0.5, 0.1241], ["C", 0.0, 0.8333, 0.1241], ["C", 0.0, 0.3333, 0.1241], ["Si", 0.1667, 0.6667, 0.1655], ["Si", 0.3333, 0.0, 0.1655], ["Si", 0.1667, 0.1667, 0.1655], ["Si", 0.3333, 0.5, 0.1655], ["Si", 0.5, 0.8333, 0.1655], ["Si", 0.5, 0.3333, 0.1655], ["Si", 0.6667, 0.6667, 0.1655], ["Si", 0.8333, 0.0, 0.1655], ["Si", 0.6667, 0.1667, 0.1655], ["Si", 0.8333, 0.5, 0.1655], ["Si", 0.0, 0.8333, 0.1655], ["Si", 0.0, 0.3333, 0.1655], ["C", 1.0, 0.5, 0.1791], ["C", 0.1667, 0.8333, 0.1791], ["C", 0.0, 0.0, 0.1791], ["C", 0.1667, 0.3333, 0.1791], ["C", 0.3333, 0.6667, 0.1791], ["C", 0.3333, 0.1667, 0.1791], ["C", 0.5, 0.5, 0.1791], ["C", 0.6667, 0.8333, 0.1791], ["C", 0.5, 1.0, 0.1791], ["C", 0.6667, 0.3333, 0.1791], ["C", 0.8333, 0.6667, 0.1791], ["C", 0.8333, 0.1667, 0.1791], ["Si", 1.0, 0.5, 0.2206], ["Si", 0.1667, 0.8333, 0.2206], ["Si", 0.0, 0.0, 0.2206], ["Si", 0.1667, 0.3333, 0.2206], ["Si", 0.3333, 0.6667, 0.2206], ["Si", 0.3333, 0.1667, 0.2206], ["Si", 0.5, 0.5, 0.2206], ["Si", 0.6667, 0.8333, 0.2206], ["Si", 0.5, 1.0, 0.2206], ["Si", 0.6667, 0.3333, 0.2206], ["Si", 0.8333, 0.6667, 0.2206], ["Si", 0.8333, 0.1667, 0.2206], ["C", 0.1667, 0.6667, 0.2344], ["C", 0.3333, 0.0, 0.2344], ["C", 0.1667, 0.1667, 0.2344], ["C", 0.3333, 0.5, 0.2344], ["C", 0.5, 0.8333, 0.2344], ["C", 0.5, 0.3333, 0.2344], ["C", 0.6667, 0.6667, 0.2344], ["C", 0.8333, 0.0, 0.2344], ["C", 0.6667, 0.1667, 0.2344], ["C", 0.8333, 0.5, 0.2344], ["C", 0.0, 0.8333, 0.2344], ["C", 0.0, 0.3333, 0.2344], ["H", 0.1667, 0.6667, 0.2579], ["H", 0.3333, 0.0, 0.2579], ["H", 0.1667, 0.1667, 0.2579], ["H", 0.3333, 0.5, 0.2579], ["H", 0.5, 0.8333, 0.2579], ["H", 0.5, 0.3333, 0.2579], ["H", 0.6667, 0.6667, 0.2579], ["H", 0.8333, 0.0, 0.2579], ["H", 0.6667, 0.1667, 0.2579], ["H", 0.8333, 0.5, 0.2579], ["H", 0.0, 0.8333, 0.2579], ["H", 0.0, 0.3333, 0.2579], ["O", 0.8008, 0.3696, 0.854], ["O", 0.9587, 0.4644, 0.6332], ["Si", 0.2174, 0.3462, 0.7987], ["O", 0.4466, 0.9778, 0.8708], ["N", 0.6487, 0.7838, 0.6452], ["Si", 0.4647, 0.6585, 0.7866], ["Si", 0.3815, 0.198, 0.6975], ["O", 0.1047, 0.332, 0.8242], ["O", 0.5769, 0.9526, 0.6883], ["O", 0.4164, 0.7824, 0.7844], ["Si", 0.0318, 0.165, 0.8981], ["N", 0.8104, 0.5023, 0.6847], ["O", 0.8888, 0.0746, 0.9187], ["O", 0.8769, 0.3851, 0.7976], ["Si", 0.2844, 0.4999, 0.7405], ["Si", 0.972, 0.7211, 0.8552], ["Si", 0.0744, 0.0418, 0.7923], ["Si", 0.5923, 0.611, 0.731], ["O", 0.8246, 0.1985, 0.964], ["O", 0.3303, 0.1738, 0.6328], ["N", 0.3367, 0.6781, 0.636], ["O", 0.6524, 0.5104, 0.9171], ["N", 0.1273, 0.2034, 0.7747], ["O", 0.3147, 0.1739, 0.965], ["O", 0.1809, 0.8937, 0.6372], ["O", 0.2909, 0.0574, 0.8867], ["Si", 0.1448, 0.4182, 0.8553], ["O", 0.902, 0.4555, 0.7399], ["Si", 0.7241, 0.6443, 0.8945], ["O", 0.4293, 0.9337, 0.7378], ["O", 0.4901, 0.2993, 0.7847], ["O", 0.427, 0.0806, 0.691], ["Si", 0.4681, 0.6443, 0.6518], ["O", 0.6589, 0.2512, 0.756], ["Si", 0.1858, 0.0458, 0.6488], ["O", 0.0376, 0.0305, 0.6343], ["O", 0.8326, 0.3392, 0.9138], ["O", 0.5493, 0.0147, 0.6369], ["O", 0.6672, 0.7273, 0.7037], ["O", 0.2924, 0.8268, 0.9157], ["O", 0.2991, 0.8157, 0.6881], ["Si", 0.8282, 0.5359, 0.7224], ["O", 0.9766, 0.4801, 0.9637], ["Si", 0.9205, 0.4632, 0.8295], ["Si", 0.1724, 0.1768, 0.9524], ["Si", 0.8306, 0.3257, 0.7638], ["O", 0.9998, 0.8907, 0.7746], ["O", 0.7818, 0.7955, 0.912], ["O", 0.9295, 0.8346, 0.8439], ["O", 0.8856, 0.2125, 0.7571], ["Si", 0.9406, 0.5668, 0.6579], ["O", 0.9328, 0.6195, 0.8265], ["O", 0.5211, 0.496, 0.9652], ["O", 0.8203, 0.168, 0.6358], ["Si", 0.3212, 0.8338, 0.9504], ["O", 0.3172, 0.5107, 0.8607], ["O", 0.0728, 0.5158, 0.8472], ["O", 0.142, 0.9506, 0.726], ["Si", 0.326, 0.7896, 0.7563], ["O", 0.0251, 0.0729, 0.87], ["O", 0.8944, 0.6651, 0.6363], ["O", 0.2296, 0.0623, 0.8045], ["O", 0.4212, 0.4986, 0.7254], ["Si", 0.0575, 0.0052, 0.7044], ["Si", 0.9055, 0.9698, 0.8466], ["Si", 0.75, 0.9151, 0.927], ["Si", 0.3792, 0.2149, 0.8109], ["O", 0.6138, 0.9081, 0.9099], ["O", 0.3293, 0.6935, 0.963], ["N", 0.682, 0.3537, 0.9622], ["O", 0.2843, 0.6499, 0.7355], ["O", 0.809, 0.6456, 0.9646], ["O", 0.864, 0.6384, 0.8823], ["O", 0.3304, 0.3289, 0.8201], ["Si", 0.2641, 0.6746, 0.6703], ["O", 0.0302, 0.0284, 0.9649], ["O", 0.1354, 0.3653, 0.7291], ["O", 0.1695, 0.1919, 0.9178], ["O", 0.6651, 0.3614, 0.6346], ["O", 0.466, 0.5037, 0.6361], ["O", 0.7013, 0.2218, 0.6778], ["Si", 0.5525, 0.32, 0.7519], ["O", 0.5808, 0.2562, 0.8896], ["O", 0.7145, 0.1201, 0.8739], ["O", 0.4057, 0.2324, 0.7323], ["N", 0.3083, 0.4977, 0.778], ["Si", 0.0632, 0.8256, 0.7504], ["O", 0.9876, 0.0808, 0.7241], ["Si", 0.2776, 0.8957, 0.8857], ["O", 0.7444, 0.9247, 0.8561], ["Si", 0.7622, 0.854, 0.6782], ["O", 0.9275, 0.8774, 0.6848], ["O", 0.5141, 0.3379, 0.6811], ["O", 0.7008, 0.8686, 0.9614], ["Si", 0.4393, 0.9473, 0.7024], ["O", 0.4669, 0.9775, 0.9632], ["O", 0.589, 0.6923, 0.7617], ["Si", 0.7411, 0.2761, 0.8836], ["Si", 0.0304, 0.214, 0.7459], ["O", 0.9525, 0.0373, 0.8142], ["O", 0.4622, 0.19, 0.8376], ["O", 0.0907, 0.606, 0.674], ["Si", 0.664, 0.3465, 0.6702], ["O", 0.1762, 0.7849, 0.765], ["O", 0.1668, 0.3164, 0.9659], ["O", 0.8082, 0.022, 0.6754], ["O", 0.6014, 0.6135, 0.8703], ["Si", 0.4817, 0.638, 0.8533], ["Si", 0.6162, 0.9411, 0.8745], ["Si", 0.4494, 0.1378, 0.8707], ["O", 0.9335, 0.7022, 0.7315], ["Si", 0.6649, 0.5004, 0.9514], ["O", 0.372, 0.6115, 0.6822], ["Si", 0.8299, 0.342, 0.9492], ["Si", 0.6914, 0.075, 0.6629], ["N", 0.6604, 0.4931, 0.7371], ["O", 0.1394, 0.7905, 0.8665], ["O", 0.1807, 0.8335, 0.9649], ["O", 0.064, 0.3194, 0.884], ["O", 0.5197, 0.6479, 0.8186], ["O", 0.4837, 0.7839, 0.8626], ["N", 0.2048, 0.118, 0.6829]]}, "structure_after_r2scan": {"lattice_angstrom": [[9.228, 5.328, 0.0], [-9.228, 5.328, 0.0], [0.0, 0.0, 45.652]], "sites_fractional": [["Si", 0.9921, 0.4924, 0.599], ["Si", 0.1696, 0.843, 0.6018], ["Si", 0.0006, 0.0009, 0.5995], ["Si", 0.168, 0.3329, 0.5922], ["Si", 0.3289, 0.6701, 0.5997], ["Si", 0.3384, 0.1676, 0.5981], ["Si", 0.4966, 0.4962, 0.6008], ["Si", 0.6655, 0.8216, 0.6059], ["Si", 0.5115, 0.0007, 0.6025], ["Si", 0.6669, 0.334, 0.5999], ["Si", 0.8448, 0.6627, 0.6019], ["Si", 0.8286, 0.1619, 0.6017], ["C", 0.1608, 0.6679, 0.588], ["C", 0.3407, 0.0, 0.587], ["C", 0.1684, 0.1664, 0.5849], ["C", 0.3333, 0.5023, 0.5856], ["C", 0.5039, 0.8305, 0.5877], ["C", 0.5004, 0.3346, 0.5862], ["C", 0.6709, 0.6619, 0.5894], ["C", 0.8296, 0.994, 0.5888], ["C", 0.6685, 0.1686, 0.5863], ["C", 0.8317, 0.4974, 0.5849], ["C", 0.0014, 0.8348, 0.5866], ["C", 0.9985, 0.3284, 0.5865], ["Si", 0.1653, 0.6681, 0.5458], ["Si", 0.3355, 0.9994, 0.5456], ["Si", 0.1667, 0.1661, 0.5438], ["Si", 0.334, 0.5008, 0.5442], ["Si", 0.5019, 0.8335, 0.5461], ["Si", 0.5007, 0.3338, 0.545], ["Si", 0.6682, 0.6661, 0.5465], ["Si", 0.8307, 0.997, 0.5463], ["Si", 0.6664, 0.1666, 0.5455], ["Si", 0.8326, 0.4999, 0.5447], ["Si", 0.9996, 0.8328, 0.5455], ["Si", 0.9986, 0.3319, 0.5444], ["C", 0.1667, 0.5, 0.5315], ["C", 0.3333, 0.8333, 0.5315], ["C", 0.1667, 1.0, 0.5315], ["C", 0.3333, 0.3333, 0.5315], ["C", 0.5, 0.6667, 0.5315], ["C", 0.5, 0.1667, 0.5315], ["C", 0.6667, 0.5, 0.5315], ["C", 0.8333, 0.8333, 0.5315], ["C", 0.6667, 1.0, 0.5315], ["C", 0.8333, 0.3333, 0.5315], ["C", 0.0, 0.6667, 0.5315], ["C", 0.0, 0.1667, 0.5315], ["Si", 0.1667, 0.5, 0.49], ["Si", 0.3333, 0.8333, 0.49], ["Si", 0.1667, 1.0, 0.49], ["Si", 0.3333, 0.3333, 0.49], ["Si", 0.5, 0.6667, 0.49], ["Si", 0.5, 0.1667, 0.49], ["Si", 0.6667, 0.5, 0.49], ["Si", 0.8333, 0.8333, 0.49], ["Si", 0.6667, 1.0, 0.49], ["Si", 0.8333, 0.3333, 0.49], ["Si", 0.0, 0.6667, 0.49], ["Si", 0.0, 0.1667, 0.49], ["C", 0.1667, 0.6667, 0.4762], ["C", 0.3333, 0.0, 0.4762], ["C", 0.1667, 0.1667, 0.4762], ["C", 0.3333, 0.5, 0.4762], ["C", 0.5, 0.8333, 0.4762], ["C", 0.5, 0.3333, 0.4762], ["C", 0.6667, 0.6667, 0.4762], ["C", 0.8333, 0.0, 0.4762], ["C", 0.6667, 0.1667, 0.4762], ["C", 0.8333, 0.5, 0.4762], ["C", 0.0, 0.8333, 0.4762], ["C", 0.0, 0.3333, 0.4762], ["Si", 0.1667, 0.6667, 0.4348], ["Si", 0.3333, 0.0, 0.4348], ["Si", 0.1667, 0.1667, 0.4348], ["Si", 0.3333, 0.5, 0.4348], ["Si", 0.5, 0.8333, 0.4348], ["Si", 0.5, 0.3333, 0.4348], ["Si", 0.6667, 0.6667, 0.4348], ["Si", 0.8333, 0.0, 0.4348], ["Si", 0.6667, 0.1667, 0.4348], ["Si", 0.8333, 0.5, 0.4348], ["Si", 0.0, 0.8333, 0.4348], ["Si", 0.0, 0.3333, 0.4348], ["C", 1.0, 0.5, 0.4212], ["C", 0.1667, 0.8333, 0.4212], ["C", 0.0, 0.0, 0.4212], ["C", 0.1667, 0.3333, 0.4212], ["C", 0.3333, 0.6667, 0.4212], ["C", 0.3333, 0.1667, 0.4212], ["C", 0.5, 0.5, 0.4212], ["C", 0.6667, 0.8333, 0.4212], ["C", 0.5, 1.0, 0.4212], ["C", 0.6667, 0.3333, 0.4212], ["C", 0.8333, 0.6667, 0.4212], ["C", 0.8333, 0.1667, 0.4212], ["Si", 1.0, 0.5, 0.3797], ["Si", 0.1667, 0.8333, 0.3797], ["Si", 0.0, 0.0, 0.3797], ["Si", 0.1667, 0.3333, 0.3797], ["Si", 0.3333, 0.6667, 0.3797], ["Si", 0.3333, 0.1667, 0.3797], ["Si", 0.5, 0.5, 0.3797], ["Si", 0.6667, 0.8333, 0.3797], ["Si", 0.5, 1.0, 0.3797], ["Si", 0.6667, 0.3333, 0.3797], ["Si", 0.8333, 0.6667, 0.3797], ["Si", 0.8333, 0.1667, 0.3797], ["C", 0.1667, 0.6667, 0.3659], ["C", 0.3333, 0.0, 0.3659], ["C", 0.1667, 0.1667, 0.3659], ["C", 0.3333, 0.5, 0.3659], ["C", 0.5, 0.8333, 0.3659], ["C", 0.5, 0.3333, 0.3659], ["C", 0.6667, 0.6667, 0.3659], ["C", 0.8333, 0.0, 0.3659], ["C", 0.6667, 0.1667, 0.3659], ["C", 0.8333, 0.5, 0.3659], ["C", 0.0, 0.8333, 0.3659], ["C", 0.0, 0.3333, 0.3659], ["H", 0.1667, 0.6667, 0.3424], ["H", 0.3333, 0.0, 0.3424], ["H", 0.1667, 0.1667, 0.3424], ["H", 0.3333, 0.5, 0.3424], ["H", 0.5, 0.8333, 0.3424], ["H", 0.5, 0.3333, 0.3424], ["H", 0.6667, 0.6667, 0.3424], ["H", 0.8333, 0.0, 0.3424], ["H", 0.6667, 0.1667, 0.3424], ["H", 0.8333, 0.5, 0.3424], ["H", 0.0, 0.8333, 0.3424], ["H", 0.0, 0.3333, 0.3424], ["Si", 0.9952, 0.4967, 0.9997], ["Si", 0.164, 0.8317, 0.0005], ["Si", 0.0021, 0.0025, 0.0006], ["Si", 0.1641, 0.3308, 0.0011], ["Si", 0.3312, 0.6673, 0.9994], ["Si", 0.3304, 0.1667, 0.0009], ["Si", 0.5, 0.4994, 0.0008], ["Si", 0.6707, 0.8376, 0.9977], ["Si", 0.4935, 0.9957, 0.999], ["Si", 0.6646, 0.3315, 0.0009], ["Si", 0.8285, 0.6624, 0.0002], ["Si", 0.8308, 0.169, 0.9998], ["C", 0.1632, 0.6638, 0.0135], ["C", 0.3308, 0.9997, 0.0139], ["C", 0.1661, 0.1667, 0.0157], ["C", 0.3323, 0.5008, 0.0125], ["C", 0.5012, 0.833, 0.0126], ["C", 0.4983, 0.3319, 0.0143], ["C", 0.6656, 0.6697, 0.0135], ["C", 0.834, 0.0028, 0.0127], ["C", 0.6613, 0.1625, 0.0133], ["C", 0.8319, 0.4989, 0.0148], ["C", 0.9966, 0.8314, 0.0126], ["C", 0.9987, 0.3331, 0.0139], ["Si", 0.1655, 0.6655, 0.0549], ["Si", 0.3331, 0.0002, 0.0551], ["Si", 0.1665, 0.1665, 0.0559], ["Si", 0.3333, 0.5005, 0.0548], ["Si", 0.5007, 0.8332, 0.0544], ["Si", 0.4997, 0.3327, 0.0553], ["Si", 0.6664, 0.6677, 0.0548], ["Si", 0.8333, 0.0006, 0.0546], ["Si", 0.665, 0.1654, 0.0549], ["Si", 0.8333, 0.4999, 0.0554], ["Si", 0.9992, 0.8326, 0.0548], ["Si", 0.9996, 0.3331, 0.0551], ["C", 0.1667, 0.5, 0.0688], ["C", 0.3333, 0.8333, 0.0688], ["C", 0.1667, 1.0, 0.0688], ["C", 0.3333, 0.3333, 0.0688], ["C", 0.5, 0.6667, 0.0688], ["C", 0.5, 0.1667, 0.0688], ["C", 0.6667, 0.5, 0.0688], ["C", 0.8333, 0.8333, 0.0688], ["C", 0.6667, 1.0, 0.0688], ["C", 0.8333, 0.3333, 0.0688], ["C", 0.0, 0.6667, 0.0688], ["C", 0.0, 0.1667, 0.0688], ["Si", 0.1667, 0.5, 0.1103], ["Si", 0.3333, 0.8333, 0.1103], ["Si", 0.1667, 1.0, 0.1103], ["Si", 0.3333, 0.3333, 0.1103], ["Si", 0.5, 0.6667, 0.1103], ["Si", 0.5, 0.1667, 0.1103], ["Si", 0.6667, 0.5, 0.1103], ["Si", 0.8333, 0.8333, 0.1103], ["Si", 0.6667, 1.0, 0.1103], ["Si", 0.8333, 0.3333, 0.1103], ["Si", 0.0, 0.6667, 0.1103], ["Si", 0.0, 0.1667, 0.1103], ["C", 0.1667, 0.6667, 0.1241], ["C", 0.3333, 0.0, 0.1241], ["C", 0.1667, 0.1667, 0.1241], ["C", 0.3333, 0.5, 0.1241], ["C", 0.5, 0.8333, 0.1241], ["C", 0.5, 0.3333, 0.1241], ["C", 0.6667, 0.6667, 0.1241], ["C", 0.8333, 0.0, 0.1241], ["C", 0.6667, 0.1667, 0.1241], ["C", 0.8333, 0.5, 0.1241], ["C", 0.0, 0.8333, 0.1241], ["C", 0.0, 0.3333, 0.1241], ["Si", 0.1667, 0.6667, 0.1655], ["Si", 0.3333, 0.0, 0.1655], ["Si", 0.1667, 0.1667, 0.1655], ["Si", 0.3333, 0.5, 0.1655], ["Si", 0.5, 0.8333, 0.1655], ["Si", 0.5, 0.3333, 0.1655], ["Si", 0.6667, 0.6667, 0.1655], ["Si", 0.8333, 0.0, 0.1655], ["Si", 0.6667, 0.1667, 0.1655], ["Si", 0.8333, 0.5, 0.1655], ["Si", 0.0, 0.8333, 0.1655], ["Si", 0.0, 0.3333, 0.1655], ["C", 1.0, 0.5, 0.1791], ["C", 0.1667, 0.8333, 0.1791], ["C", 0.0, 0.0, 0.1791], ["C", 0.1667, 0.3333, 0.1791], ["C", 0.3333, 0.6667, 0.1791], ["C", 0.3333, 0.1667, 0.1791], ["C", 0.5, 0.5, 0.1791], ["C", 0.6667, 0.8333, 0.1791], ["C", 0.5, 1.0, 0.1791], ["C", 0.6667, 0.3333, 0.1791], ["C", 0.8333, 0.6667, 0.1791], ["C", 0.8333, 0.1667, 0.1791], ["Si", 1.0, 0.5, 0.2206], ["Si", 0.1667, 0.8333, 0.2206], ["Si", 0.0, 0.0, 0.2206], ["Si", 0.1667, 0.3333, 0.2206], ["Si", 0.3333, 0.6667, 0.2206], ["Si", 0.3333, 0.1667, 0.2206], ["Si", 0.5, 0.5, 0.2206], ["Si", 0.6667, 0.8333, 0.2206], ["Si", 0.5, 1.0, 0.2206], ["Si", 0.6667, 0.3333, 0.2206], ["Si", 0.8333, 0.6667, 0.2206], ["Si", 0.8333, 0.1667, 0.2206], ["C", 0.1667, 0.6667, 0.2344], ["C", 0.3333, 0.0, 0.2344], ["C", 0.1667, 0.1667, 0.2344], ["C", 0.3333, 0.5, 0.2344], ["C", 0.5, 0.8333, 0.2344], ["C", 0.5, 0.3333, 0.2344], ["C", 0.6667, 0.6667, 0.2344], ["C", 0.8333, 0.0, 0.2344], ["C", 0.6667, 0.1667, 0.2344], ["C", 0.8333, 0.5, 0.2344], ["C", 0.0, 0.8333, 0.2344], ["C", 0.0, 0.3333, 0.2344], ["H", 0.1667, 0.6667, 0.2579], ["H", 0.3333, 0.0, 0.2579], ["H", 0.1667, 0.1667, 0.2579], ["H", 0.3333, 0.5, 0.2579], ["H", 0.5, 0.8333, 0.2579], ["H", 0.5, 0.3333, 0.2579], ["H", 0.6667, 0.6667, 0.2579], ["H", 0.8333, 0.0, 0.2579], ["H", 0.6667, 0.1667, 0.2579], ["H", 0.8333, 0.5, 0.2579], ["H", 0.0, 0.8333, 0.2579], ["H", 0.0, 0.3333, 0.2579], ["O", 0.7832, 0.3472, 0.8548], ["O", 0.9507, 0.4533, 0.633], ["Si", 0.21, 0.3221, 0.7987], ["O", 0.4351, 0.9544, 0.8704], ["N", 0.6441, 0.7738, 0.6455], ["Si", 0.4547, 0.6331, 0.7869], ["Si", 0.3735, 0.1784, 0.6981], ["O", 0.0962, 0.3049, 0.824], ["O", 0.5712, 0.9367, 0.6882], ["O", 0.4049, 0.7555, 0.7846], ["Si", 0.0185, 0.1429, 0.898], ["N", 0.8035, 0.4877, 0.6849], ["O", 0.8772, 0.0529, 0.9188], ["O", 0.856, 0.3568, 0.7977], ["Si", 0.2745, 0.4754, 0.7404], ["Si", 0.9591, 0.698, 0.8551], ["Si", 0.0637, 0.0179, 0.7935], ["Si", 0.583, 0.5889, 0.731], ["O", 0.821, 0.191, 0.9643], ["O", 0.3228, 0.1652, 0.6333], ["N", 0.3329, 0.6692, 0.6363], ["O", 0.6443, 0.4899, 0.9173], ["N", 0.1201, 0.1777, 0.7749], ["O", 0.3119, 0.1706, 0.9649], ["O", 0.1772, 0.8841, 0.6373], ["O", 0.277, 0.031, 0.8869], ["Si", 0.1297, 0.3925, 0.8548], ["O", 0.8902, 0.4303, 0.74], ["Si", 0.7102, 0.6227, 0.8946], ["O", 0.4242, 0.9083, 0.7384], ["O", 0.4784, 0.2645, 0.7852], ["O", 0.4226, 0.0632, 0.6925], ["Si", 0.464, 0.6346, 0.652], ["O", 0.6468, 0.224, 0.7547], ["Si", 0.1796, 0.0342, 0.649], ["O", 0.0328, 0.0211, 0.6345], ["O", 0.8242, 0.3244, 0.9141], ["O", 0.5459, 0.0057, 0.6371], ["O", 0.6597, 0.7095, 0.7041], ["O", 0.2849, 0.8072, 0.9158], ["O", 0.2925, 0.7989, 0.6892], ["Si", 0.8182, 0.5135, 0.723], ["O", 0.9714, 0.4723, 0.9637], ["Si", 0.901, 0.4367, 0.8296], ["Si", 0.1683, 0.1704, 0.9522], ["Si", 0.8176, 0.2992, 0.7636], ["O", 0.9933, 0.8674, 0.7757], ["O", 0.7648, 0.7723, 0.9125], ["O", 0.9196, 0.814, 0.8441], ["O", 0.8781, 0.1901, 0.7577], ["Si", 0.9334, 0.555, 0.658], ["O", 0.9168, 0.5945, 0.8266], ["O", 0.5188, 0.492, 0.9654], ["O", 0.8162, 0.1554, 0.6362], ["Si", 0.3175, 0.825, 0.9504], ["O", 0.301, 0.4871, 0.8612], ["O", 0.0552, 0.4863, 0.8459], ["O", 0.1314, 0.9245, 0.7261], ["Si", 0.3161, 0.7643, 0.7565], ["O", 0.0104, 0.0482, 0.8703], ["O", 0.8907, 0.6563, 0.6365], ["O", 0.2159, 0.0401, 0.8079], ["O", 0.4121, 0.4791, 0.7244], ["Si", 0.0493, 0.9827, 0.7048], ["Si", 0.8909, 0.9466, 0.8465], ["Si", 0.7369, 0.8952, 0.9271], ["Si", 0.3695, 0.1919, 0.8121], ["O", 0.5997, 0.8865, 0.9102], ["O", 0.3254, 0.6859, 0.9635], ["N", 0.6784, 0.3463, 0.9628], ["O", 0.2697, 0.6235, 0.7358], ["O", 0.8034, 0.6377, 0.9647], ["O", 0.8502, 0.6184, 0.8821], ["O", 0.3269, 0.3118, 0.8201], ["Si", 0.2582, 0.6608, 0.6704], ["O", 0.0278, 0.0231, 0.9651], ["O", 0.1265, 0.3388, 0.7291], ["O", 0.1593, 0.1768, 0.9175], ["O", 0.6591, 0.3492, 0.635], ["O", 0.4621, 0.4949, 0.636], ["O", 0.6964, 0.2079, 0.6785], ["Si", 0.5411, 0.2945, 0.7522], ["O", 0.5665, 0.228, 0.8919], ["O", 0.7035, 0.0987, 0.8748], ["O", 0.3925, 0.2113, 0.7329], ["N", 0.3002, 0.4721, 0.7777], ["Si", 0.0544, 0.8029, 0.7511], ["O", 0.9772, 0.0543, 0.7249], ["Si", 0.2651, 0.8703, 0.8855], ["O", 0.73, 0.9031, 0.8558], ["Si", 0.7552, 0.8392, 0.6787], ["O", 0.9194, 0.8584, 0.6846], ["O", 0.5053, 0.3176, 0.6813], ["O", 0.6946, 0.8584, 0.9618], ["Si", 0.4346, 0.929, 0.7033], ["O", 0.4631, 0.9696, 0.9631], ["O", 0.5793, 0.6668, 0.762], ["Si", 0.7284, 0.2541, 0.8845], ["Si", 0.0217, 0.189, 0.7465], ["O", 0.9373, 0.0129, 0.8142], ["O", 0.4548, 0.1735, 0.8392], ["O", 0.0846, 0.5927, 0.6736], ["Si", 0.6575, 0.3314, 0.6705], ["O", 0.1689, 0.7641, 0.7655], ["O", 0.1637, 0.3106, 0.9655], ["O", 0.8039, 0.0087, 0.6761], ["O", 0.5834, 0.5872, 0.8712], ["Si", 0.466, 0.6133, 0.8538], ["Si", 0.6017, 0.9189, 0.8746], ["Si", 0.4374, 0.1146, 0.8718], ["O", 0.9209, 0.6781, 0.7332], ["Si", 0.6602, 0.4912, 0.9518], ["O", 0.3663, 0.5976, 0.6821], ["Si", 0.8247, 0.3333, 0.9495], ["Si", 0.6873, 0.0623, 0.6633], ["N", 0.6489, 0.4685, 0.7373], ["O", 0.1257, 0.7614, 0.8669], ["O", 0.179, 0.8288, 0.9648], ["O", 0.046, 0.2946, 0.8834], ["O", 0.5061, 0.6232, 0.8192], ["O", 0.47, 0.7595, 0.8633], ["N", 0.1972, 0.0978, 0.6837]]}, "definitions": "The barrier for holes is the channel's valence edge less the insulator's, and that for electrons is the insulator's conduction edge less the channel's. By our own rule, the glass's valence edge passes over one filled level for every 20 anions, which in oxides usually puts it 0.2 to 0.7 eV under the highest, and with nitrogen can put it further. Its conduction edge passes over up to as many empty levels that are spread over fewer than ten atoms.", "run_times": ["r²SCAN and HSE06 on the channel's crystal (8 atoms): 8 s on 16 vCPUs (Intel Xeon).", "melt, quench and vibrations of the glass with PET-MAD, 6 runs (119 atoms): 1,652 to 2,579 s each on 4 vCPUs (AMD EPYC).", "r²SCAN relaxation of the glass in the DFT code, 6 runs (119 atoms): 101 to 241 s each on 16 vCPUs (AMD EPYC, Intel Xeon).", "levels of the glass in the DFT code, once with HSE06 and twice with dielectric-dependent PBE0, 6 runs (119 atoms): 208 to 285 s each on 16 vCPUs (AMD EPYC).", "melt and quench of the insulator on the channel with PET-MAD, 10 runs (290 atoms): 1,496 to 2,733 s each on 16 vCPUs (AMD EPYC).", "r²SCAN relaxation of the stack in the DFT code, 10 runs (386 atoms): 144 to 553 s each on 16 vCPUs (AMD EPYC, Intel Xeon)."]}